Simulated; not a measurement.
{"formula": "CsAc2AgS4", "space_group": "Cmcm", "property": "Bader charges", "method": {"name": "r²SCAN+rVV10, with Bader's analysis of the density", "program": "our DFT code", "known_error": "In our tests on over 100 crystals, our DFT code's and VASP's mean charges of an element differed by 0.01 e in the median, and by about 0.3 e at most, in perchlorates, where our DFT code's match a calculation with all the electrons."}, "notes": ["Sites are numbered by element in the order of the structure's list, and are given only where an element's atoms differ by 0.05 e or more.", "A Bader charge is not an oxidation state: in a salt it's usually smaller, and in an alloy it also counts how the atoms share the space.", "Our own script averages the atoms' charges, and gives any maximum of the density on a bond between two like atoms of a non-metal or metalloid to those atoms.", "The values leave out spin–orbit coupling.", "The remaining notes are on the crystal's structure and ground state.", "r²SCAN+rVV10 puts Cu's and Ag's filled d levels too high, so such a compound's gap is typically 0.6 to 1.1 eV too narrow, and can close."], "values": {"mean_charges_e": {"Cs": 0.8, "Ag": 0.28, "Ac": 2.06, "S": -1.3}, "charges_of_unlike_sites_e": {"S1": -1.43, "S2": -1.17, "S3": -1.3}, "mean_basin_volumes_Å3": {"Cs": 37.0, "Ag": 21.2, "Ac": 25.1, "S": 33.3}}, "structure": {"cell": {"a": 4.377, "b": 14.776, "c": 14.928}, "sites": [["Cs", "4c", 0, 0.11, 0.25], ["Ag", "4c", 0, 0.8361, 0.25], ["Ac", "8f", 0, 0.3673, 0.062], ["S", "4a", 0, 0, 0], ["S", "4c", 0, 0.4287, 0.25], ["S", "8f", 0, 0.2602, 0.6067]], "relaxed_in": "r²SCAN+rVV10", "starting_structure": "a calculated one from the Alexandria database"}, "ground_state": {"method": "r²SCAN+rVV10", "program": "our DFT code", "energy_above_hull_meV_per_atom": 4, "magnetic_order": "none"}, "run_times": {"this_property": ["Our DFT code, r²SCAN+rVV10 single point with Bader charges (16 atoms, 80 k-points): 20 s on 16 vCPUs (Intel Xeon)."]}}